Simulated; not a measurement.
{"formula": "Rb2PuI6", "space_group": "P-1", "property": "effective masses", "method": {"name": "r²SCAN+rVV10 without spin–orbit coupling or phonons, as the bare bands' conductivity masses, averaged over each edge's carriers at 300 K", "program": "The DFT code and BoltzTraP2 26.3.1", "known_error": "We have no test on magnets or on bands as narrow as its electrons', whose masses depend strongly on the functional, and whose real carriers often hop as small polarons."}, "notes": ["A carrier's mass is the harmonic mean over directions.", "The distance to the next band is the least at one k-point, among the states within 0.1 eV of the edge.", "The moments are held in their order, which a real crystal may have lost at 300 K. Another order, even of nearly the same energy, can halve or double a heavy mass.", "Values are capped at 50 mₑ. A heavier mass is only rough, and the interpolation's noise can make it far too light.", "In reality an actinide's 5f bands are much changed by spin–orbit coupling and by correlation, which are left out, so the figures for any edge that is made of them are only a rough guide.", "The remaining notes are on the crystal's structure and ground state.", "A partly filled 5f shell has several states in r²SCAN, and a calculation can end in one that is up to 0.1 eV per atom above the lowest, with another gap and another ranking of the magnetic orders. An order of the 5f electrons can distort a crystal far more here than it really does: in our tests it strained a cubic one by 3.5%.", "r²SCAN puts the filled 5f levels of plutonium too high and the empty ones too low, so the real gap may be much wider than r²SCAN's, as it was by 1.5 to 2 eV in our tests of three dioxides.", "r²SCAN+rVV10 can choose the wrong magnetic order, or give one to a crystal that really has none."], "caution": "Some of these results are doubtful; see the notes after them.", "values": {"electron_mass_mₑ": 11, "electron_masses_by_direction_mₑ": {"at 2° from b": 4.1, "at 26° from [101]": 30, "at 16° from [10−1]": "over 50"}, "electron_density_of_states_mass_mₑ": 7.1, "effective_density_of_conduction_states_at_300_K_per_cm3": 4.7e+20, "distance_to_the_next_conduction_band_of_its_spin_eV": 0.12, "hole_mass_mₑ": 1.9, "hole_masses_by_direction_mₑ": {"along b": 0.63, "at 9° from a": "over 50", "at 9° from the normal to the ab plane": "over 50"}, "hole_density_of_states_mass_mₑ": 5.5, "effective_density_of_valence_states_at_300_K_per_cm3": 3.2e+20, "distance_to_the_next_valence_band_of_its_spin_eV": 0.08}, "structure": {"cell": {"a": 7.984, "b": 8.072, "c": 8.249, "alpha": 117.73, "beta": 118.81, "gamma": 90.2}, "sites": [["Rb", "2i", 0.2557, 0.7472, 0.5002], ["Pu", "1a", 0, 0, 0], ["I", "2i", 0.2007, 0.3164, 0.0064], ["I", "2i", 0.2336, 0.2498, 0.4919], ["I", "2i", 0.3176, 0.8047, 0.0104]], "relaxed_in": "r²SCAN+rVV10", "starting_structure": "a calculated one, made by putting other elements into a structure from the Materials Project or the Crystallography Open Database and relaxing it with the learned potential PET-OMat"}, "ground_state": {"method": "r²SCAN+rVV10", "program": "dft", "energy_above_hull_meV_per_atom": 13, "magnetic_order": "antiferromagnetic"}, "notes_on_the_results": {"notes": ["Electrons: 4.06 mₑ at 2° from b, 29.7 at 26° from [101] and 250 at 16° from [10−1], with a harmonic mean of 10.6. Their density-of-states mass, with all bands and valleys, is 7.08 mₑ. At the edge's own wavevector, the next band of its spin lies 0.29 eV higher. Among the states within 0.1 eV of the edge, that vertical distance falls to about 0.12 eV.", "Holes: 0.63 mₑ along b, 77 at 9° from a and 190 at 9° from the normal to the ab plane, with a harmonic mean of 1.87. Their density-of-states mass, with all bands and valleys, is 5.47 mₑ. At the edge's own wavevector, the next band of its spin lies 0.26 eV lower. Among the states within 0.1 eV of the edge, that vertical distance falls to about 0.08 eV.", "The gap of these bands, 0.62 eV, is well under HSE06's, 1.48, so their edges may be other states than the real ones, or have other shapes.", "The magnetic cell is twice as large as the crystal's primitive cell. That folds the bands, so the next band can be the same one, brought from another wavevector.", "The remaining notes are on the crystal's structure and ground state.", "The crystal's relaxation began in space group R-3 with 9 atoms in the primitive cell, and didn't keep that symmetry.", "Another structure of this formula, one from Alexandria in space group P2_1/c, lies 6 meV per atom below the crystal.", "The ground state's moments on plutonium are the spins alone, without the orbital moments that spin–orbit coupling brings. The real moments on plutonium, and their order, may be quite different, or they may vanish.", "The ground state's band edges weren't searched for again with spin–orbit coupling, so its gap with that may be too wide."]}, "run_times": {"this_property": ["r²SCAN+rVV10 single point with band energies, 6 runs (18 atoms, 64 k-points, spin-polarised): from 1.8 min (bands at 1 k-point) to 13 min (bands at 280 k-points) on 16 vCPUs, summing to 46 min.", "BoltzTraP2, band interpolation and Boltzmann transport (18 atoms, 26 bands, 548 irreducible k-points): 8 s on 4 vCPUs (AMD EPYC).", "Together these used 12 vCPU-hours."]}}